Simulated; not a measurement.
{"formula": "SnTaF7", "space_group": "P2_1/m", "property": "electronic permittivity and Born charges", "method": {"name": "HSE06 perturbation theory, with the ions held, on the structure from r²SCAN", "program": "dft", "known_error": "In our tests of HSE06 on 19 crystals without moments, the electronic permittivity was typically 2% from the measured one, and at worst 35% too low."}, "notes": ["The indices and the reflectance, at normal incidence, hold well below the gap and above the vibrations, and the polarisability is by Clausius and Mossotti's relation. A single permittivity is a mean over directions, and the single index and the reflectance follow from the mean electronic permittivity. The principal indices are listed lowest first, and the birefringence is their spread.", "Tensors have x along a and y in the plane of a and b, and a Born tensor is that of the atom at its site's listed position, with a row for each direction of the field. An element's sites are numbered in the structure's order.", "The values leave out spin–orbit coupling.", "The remaining notes are on the crystal's structure and ground state.", "The gap of a halide in r²SCAN is typically 25 to 35% too narrow, by our tests.", "With spin–orbit coupling a gap in r²SCAN is usually too narrow, so it needn't be nearer the real one than the gap without."], "caution": "Some of these results are doubtful; see the notes after them.", "structure": {"cell": {"a": 5.009, "b": 7.32, "c": 6.743, "beta": 92.66}, "sites": [["Sn", "2e", -0.0715, 0.25, 0.323], ["Ta", "2e", 0.4555, 0.25, 0.7972], ["F", "2e", 0.1607, 0.25, 0.9637], ["F", "2e", 0.5815, 0.25, 0.5115], ["F", "2e", 0.6205, 0.25, 0.0806], ["F", "4f", 0.2096, 0.0693, 0.6578], ["F", "4f", 0.3179, 0.545, 0.1981]], "relaxed_in": "r²SCAN", "starting_structure": "a calculated one from the Open Quantum Materials Database"}, "values": {"electronic_permittivity": 2.78, "refractive_index": 1.67, "principal_refractive_indices": [1.66, 1.667, 1.678], "birefringence": 0.018, "reflectance_below_the_gap": 0.063, "electronic_polarisability_Å3_per_formula_unit": 11.0, "electronic_permittivity_tensor": [[2.75, 0, 0], [0, 2.78, 0], [0, 0, 2.81]], "born_charges_e": [{"site": "Sn", "mean": 3.4, "tensor": [[3.4, 0, -0.12], [0, 3.44, 0], [-0.04, 0, 3.37]]}, {"site": "Ta", "mean": 5.69, "tensor": [[5.69, 0, 0.2], [0, 5.43, 0], [0.06, 0, 5.94]]}, {"site": "F1", "mean": -1.22, "tensor": [[-1.62, 0, 0.82], [0, -0.54, 0], [0.88, 0, -1.51]]}, {"site": "F2", "mean": -1.39, "tensor": [[-1.57, 0, 1.07], [0, -0.56, 0], [1.11, 0, -2.03]]}, {"site": "F3", "mean": -1.38, "tensor": [[-1.19, 0, -1.07], [0, -0.52, 0], [-1.13, 0, -2.41]]}, {"site": "F4", "mean": -1.45, "tensor": [[-1.22, -0.71, -0.49], [-0.76, -2.11, -0.28], [-0.43, -0.22, -1.02]]}, {"site": "F5", "mean": -1.1, "tensor": [[-1.14, -0.7, 0.03], [-0.71, -1.51, 0.05], [-0.01, 0.01, -0.66]]}]}, "ground_state": {"method": "r²SCAN", "program": "dft", "energy_above_hull_meV_per_atom": 0, "magnetic_order": "none"}, "notes_on_the_results": {"notes": ["Light that passes straight through the layers has indices of 1.667 and 1.678, which differ by 0.011.", "The structure's stability wasn't tested in HSE06. In r²SCAN a vibration at Γ is imaginary, at 32i cm⁻¹.", "The remaining notes are on the crystal's structure and ground state.", "The crystal's relaxation moved far from the starting structure."]}, "run_times": {"this_property": ["HSE06 single point (18 atoms, 12 k-points): 9 s on 16 vCPUs (AMD EPYC).", "HSE06 DFPT permittivity and Born charges with their ground state (18 atoms, 12 k-points, further k-points of its own for the field's response): 61 s on 16 vCPUs (AMD EPYC).", "Together these used 19 vCPU-minutes."]}}